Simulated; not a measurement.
{"formula": "BaCa(OH)2Cl2", "space_group": "P3m1", "property": "spin–orbit splittings at the band edges", "method": {"name": "r²SCAN with spin–orbit coupling", "program": "dft", "known_error": "In our tests on 11 semiconductors with no atom heavier than tellurium, r²SCAN's split-off energies were typically 5% under the measured ones (in Carrier and Wei, arXiv:cond-mat/0403409), while its gaps are usually too narrow, and its spin splittings have had only one test against measurement (Sakano et al., arXiv:1205.3005)."}, "notes": ["The bands, and so the gap, were made self-consistent with spin–orbit coupling, with no atom moved.", "The remaining notes are on the crystal's structure and ground state.", "The gap in r²SCAN is typically 20 to 30% too narrow, by our tests."], "structure": {"cell": {"a": 4.164, "c": 10.011}, "sites": [["Ba", "1a", 0, 0, 0], ["Ca", "1b", "1/3", "2/3", 0.4993], ["O", "1c", "2/3", "1/3", 0.0848], ["O", "1c", "2/3", "1/3", 0.552], ["H", "1c", "2/3", "1/3", 0.1813], ["H", "1c", "2/3", "1/3", 0.6484], ["Cl", "1a", 0, 0, 0.3279], ["Cl", "1b", "1/3", "2/3", 0.7919]], "relaxed_in": "r²SCAN", "starting_structure": "a calculated one from the Open Quantum Materials Database"}, "values": {"r²SCAN_gap_without_the_coupling_eV": 5.52, "r²SCAN_gap_with_the_coupling_eV": 5.48, "valence_top_at": "K", "conduction_bottom_at": "Γ", "valence_spin_splitting_meV": 59, "conduction_spin_splitting_meV": 0, "conduction_spin_splitting_coefficient_α_eV_Å": "under 0.05"}, "ground_state": {"method": "r²SCAN", "program": "dft", "energy_above_hull_meV_per_atom": 74, "magnetic_order": "none"}, "notes_on_the_results": {"notes": ["Without the coupling, neither edge is a threefold level that lies clear of the other bands, so no split-off energy is given.", "Spins at the valence edge: the band's two branches lie 59 meV apart, with their spins along [0 0 1]. The edge is a valley away from the k-points at which time reversal makes them meet, so it has no linear coefficient. Of such points the band comes nearest to the edge at L, 88 meV lower, near which its branches part by 2αk, with α of 0.11 eV Å along [0 1 0] and next to nothing across it.", "Spins at the conduction edge: the band's two branches lie within 1 meV of each other. Near Γ they have no splitting that is linear in k, or one with a coefficient under 0.05 eV Å."]}, "run_times": {"this_property": ["r²SCAN+SOC single point with band energies (8 atoms, 72 k-points, with a search for the band edges over many further k-points): 16 s on 16 vCPUs (Intel Xeon)."]}}